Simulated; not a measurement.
{"formula": "MgInSn4", "space_group": "P2_1/c", "property": "Bader charges", "method": {"name": "r²SCAN, with Bader's analysis of the density", "program": "our DFT code", "known_error": "In our tests on over 100 crystals, our DFT code's and VASP's mean charges of an element differed by 0.01 e in the median, and by about 0.3 e at most, in perchlorates, where our DFT code's match a calculation with all the electrons."}, "notes": ["Sites are numbered by element in the order of the structure's list, and are given only where an element's atoms differ by 0.05 e or more.", "A Bader charge is not an oxidation state: in a salt it's usually smaller, and in an alloy it also counts how the atoms share the space.", "Our own script averages the atoms' charges, and gives any maximum of the density on a bond between two like atoms of a non-metal or metalloid to those atoms.", "Electrons between the atoms, as in an electride, count as an atom's unless the density has a maximum there.", "The values leave out spin–orbit coupling.", "The remaining notes are on the crystal's structure and ground state.", "r²SCAN puts grey tin, the reference for Sn, about 0.1 eV per atom too far below white tin, the metal (against the real difference in Mehl et al., arXiv:2010.07168). So a metal's formation energy can be about 0.1 eV too high for each Sn atom, as our fit to measured intermetallics also finds, with a wide scatter. That changes its energy above the hull only where elemental Sn is a competing phase."], "structure": {"cell": {"a": 6.391, "b": 9.174, "c": 5.686, "beta": 107.43}, "sites": [["Mg", "2a", 0, 0, 0], ["In", "2b", 0.5, 0, 0], ["Sn", "4e", 0.0965, 0.1594, 0.5672], ["Sn", "4e", 0.3994, 0.661, 0.9439]], "relaxed_in": "r²SCAN", "starting_structure": "a calculated one from the Alexandria database"}, "values": {"mean_charges_e": {"Mg": 1.42, "In": -0.19, "Sn": -0.31}, "charges_of_unlike_sites_e": {"Sn1": -0.48, "Sn2": -0.14}, "mean_basin_volumes_Å3": {"Mg": 8.9, "In": 28.2, "Sn": 30.5}}, "ground_state": {"method": "r²SCAN", "program": "our DFT code", "energy_above_hull_meV_per_atom": 177, "magnetic_order": "none"}, "run_times": {"this_property": ["Our DFT code, r²SCAN single point with Bader charges (12 atoms, 288 k-points): 28 s on 16 vCPUs (Intel Xeon)."]}}